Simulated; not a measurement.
{"formula": "C18H15F4IrNO", "space_group": "P-1", "property": "relaxed structure and formation energy", "method": {"name": "r²SCAN+rVV10", "program": "dft", "known_error": "On molecular and organic crystals with hydrogen in our tests, none with a Hubbard U, it put 14 formation energies 0.1 eV per atom below their measured enthalpies, and made volumes 5% too small, on average. Its competing phases and elements may have used any of our builds. Put on one zero, their energies agreed within 0.13 meV per atom in nine of ten, but about one magnetic run in fifty ended in another state."}, "notes": ["The values with spin–orbit coupling rest on a further run, with no atom moved. All the others leave it out.", "The hull is built from a list of measured and predicted phases of these elements, in the same method. Most of those were relaxed by a learned potential and then loosely by DFT, which in a few left the potential's cell as it was.", "In our tests the cohesive energies of 22 transition metals missed by 0.4 eV per atom on average, and a compound carries its elements' errors in proportion.", "The formation energy leaves out zero-point energy, which matters with so much hydrogen.", "The cohesive energy is relative to free atoms, and not to free molecules.", "An organic compound can lie far above the hull and still keep, since its bonds change only over high barriers.", "The groups are judged by their atoms' distances, and leave out bonds to metals.", "A label such as H1 counts that element's sites, in the structure's order.", "The formation energy is relative to N₂ molecules, H₂ molecules, fcc Ir, graphite, O₂ molecules and F₂ molecules.", "Our list of phases has no other structure of this formula, so none was compared.", "In a crystal of molecules, the gap in r²SCAN+rVV10 was typically 35 to 45% narrower than by G₀W₀ in our tests."], "values": {"formation_energy_eV_per_atom": -0.247, "energy_above_hull_meV_per_atom": 295, "cohesive_energy_eV_per_atom": 5.06, "band_gap_eV": 2.13, "gap_is_direct": true, "least_direct_gap_eV": 2.13, "density_g_per_cm3": 2.27, "volume_Å3_per_atom": 9.68, "magnetic_order": "none", "formation_energy_with_spin_orbit_eV_per_atom": -0.246, "band_gap_with_spin_orbit_eV": 2.08, "least_direct_gap_with_spin_orbit_eV": 2.08, "covalent_groups_of_non_metals_per_formula_unit": {"C7F4N": 1, "C10H15": 1, "CO": 1}, "dimensions_of_bonding": 0, "is_polar": false, "nearest_neighbours_Å": {"H–C": 1.09, "C–O": 1.16, "N–C": 1.16, "C–F": 1.33, "C–C": 1.38, "Ir–C": 1.83}, "neighbours": {"N": "1 C at 1.16 Å", "H1, H2, H3, H4, H5, H6, H7, H8, H9, H10, H11, H12, H13, H14 and H15": "1 C at 1.09 to 1.10 Å", "Ir": "7 C (1 at 1.83 and 6 at 2.06 to 2.34 Å) and 1 Ir at 2.85 Å [3 more C at 3.02 to 3.10 Å]", "C1, C3, C11, C16 and C17": "3 H at 1.09 to 1.10 Å and 1 C at 1.48 to 1.49 Å", "C2": "1 N at 1.16 Å and 1 C at 1.41 Å (N–C–C 179°)", "C4, C8, C9 and C15": "1 F at 1.33 to 1.35 Å and 2 C at 1.38 to 1.40 Å", "C5": "3 C (2 at 1.40 and 1 at 1.41 Å)", "C6, C7, C10, C13 and C18": "3 C at 1.43 to 1.49 Å and 1 Ir at 2.23 to 2.34 Å", "C12": "1 O at 1.16 Å and 1 Ir at 1.83 Å (O–C–Ir 173°)", "C14": "2 C at 1.40 Å (114° apart) and 1 Ir at 2.06 Å", "O": "1 C at 1.16 Å", "F1, F2, F3 and F4": "1 C at 1.33 to 1.35 Å"}, "lowest_mixture_of_other_formulas": [{"formula": "C", "share_of_atoms": 0.412}, {"formula": "CH4", "space_group": "I-43m", "share_of_atoms": 0.188, "formation_energy_eV_per_atom": -0.258, "structure_is_from": "the Materials Project"}, {"formula": "NH4(HF)3F", "space_group": "R3c", "share_of_atoms": 0.15, "formation_energy_eV_per_atom": -1.365, "structure_is_from": "the Materials Project"}, {"formula": "(H3O)F", "space_group": "Pnma", "share_of_atoms": 0.125, "formation_energy_eV_per_atom": -1.363, "structure_is_from": "the Materials Project"}, {"formula": "NH4HF2", "space_group": "Pmna", "share_of_atoms": 0.1, "formation_energy_eV_per_atom": -1.183, "structure_is_from": "the Materials Project"}, {"formula": "Ir", "share_of_atoms": 0.025}], "energy_above_that_mixture_meV_per_atom": 295}, "structure": {"cell": {"a": 8.346, "b": 9.286, "c": 11.686, "alpha": 72.51, "beta": 76.7, "gamma": 64.46}, "sites": [["N", "2i", 0.1314, 0.281, 0.4702], ["H", "2i", -0.0071, 0.9805, 0.2521], ["H", "2i", 0.0305, 0.8064, 0.927], ["H", "2i", 0.0391, 0.9446, 0.6186], ["H", "2i", 0.0416, 0.3554, 0.0024], ["H", "2i", 0.0991, 0.6397, 0.8596], ["H", "2i", 0.1248, 0.859, 0.3711], ["H", "2i", 0.2378, 0.504, 0.0956], ["H", "2i", 0.2975, 0.4163, 0.9696], ["H", "2i", 0.3224, 0.951, 0.6917], ["H", "2i", 0.3535, 0.9614, 0.4962], ["H", "2i", 0.3874, 0.7968, 0.4352], ["H", "2i", 0.342, 0.7906, 0.8219], ["H", "2i", 0.4642, 0.3953, 0.0505], ["H", "2i", 0.4363, 0.1388, 0.5803], ["H", "2i", 0.4682, 0.7484, 0.6832], ["Ir", "2i", 0.4227, 0.9763, 0.1227], ["C", "2i", 0.0133, 0.2798, 0.0894], ["C", "2i", 0.031, 0.3827, 0.4058], ["C", "2i", 0.0618, 0.9839, 0.3193], ["C", "2i", 0.0665, 0.3515, 0.7394], ["C", "2i", 0.0937, 0.4925, 0.6707], ["C", "2i", 0.1719, 0.1954, 0.1574], ["C", "2i", 0.1934, 0.0607, 0.2625], ["C", "2i", 0.195, 0.2262, 0.8087], ["C", "2i", 0.2546, 0.5002, 0.6778], ["C", "2i", 0.3162, 0.2465, 0.1426], ["C", "2i", 0.3307, 0.3977, 0.0592], ["C", "2i", 0.3365, 0.865, 0.0643], ["C", "2i", 0.3546, 0.025, 0.3077], ["C", "2i", 0.3594, 0.2282, 0.8151], ["C", "2i", 0.3801, 0.3734, 0.7479], ["C", "2i", 0.4198, 0.9034, 0.4201], ["C", "2i", 0.4161, 0.8368, 0.7404], ["C", "2i", 0.4328, 0.1392, 0.232], ["O", "2i", 0.2672, 0.798, 0.0372], ["F", "2i", 0.0853, 0.6615, 0.2634], ["F", "2i", 0.1543, 0.0965, 0.8708], ["F", "2i", 0.2873, 0.6327, 0.6136], ["F", "2i", 0.4683, 0.6064, 0.2553]], "relaxed_in": "r²SCAN+rVV10", "before_relaxation": {"source": "a measured one from the Crystallography Open Database", "space_group": "P-1", "cell": {"a": 8.445, "b": 9.469, "c": 11.756, "alpha": 71.96, "beta": 76.3, "gamma": 65.01}, "sites": [["N", "2i", 0.1177, 0.2905, 0.4618], ["H", "2i", 0.0136, 0.9715, 0.2555], ["H", "2i", 0.0184, 0.8074, 0.9241], ["H", "2i", 0.0312, 0.9514, 0.6318], ["H", "2i", 0.0417, 0.3405, 0.0106], ["H", "2i", 0.083, 0.6592, 0.8636], ["H", "2i", 0.1221, 0.8758, 0.3687], ["H", "2i", 0.2534, 0.4853, 0.089], ["H", "2i", 0.29, 0.4076, 0.9777], ["H", "2i", 0.3364, 0.9313, 0.7122], ["H", "2i", 0.362, 0.9641, 0.4859], ["H", "2i", 0.3733, 0.8215, 0.4347], ["H", "2i", 0.3765, 0.7725, 0.8194], ["H", "2i", 0.4508, 0.3833, 0.0411], ["H", "2i", 0.4595, 0.1303, 0.5887], ["H", "2i", 0.4732, 0.7626, 0.6858], ["Ir", "2i", 0.4206, 0.9808, 0.1219], ["C", "2i", 0.0147, 0.2735, 0.0887], ["C", "2i", 0.0198, 0.3892, 0.4003], ["C", "2i", 0.0634, 0.9822, 0.3182], ["C", "2i", 0.0783, 0.3478, 0.7405], ["C", "2i", 0.1063, 0.4843, 0.6736], ["C", "2i", 0.173, 0.1921, 0.1544], ["C", "2i", 0.1926, 0.0591, 0.2612], ["C", "2i", 0.2046, 0.2216, 0.8077], ["C", "2i", 0.2676, 0.4902, 0.6784], ["C", "2i", 0.3128, 0.2451, 0.139], ["C", "2i", 0.328, 0.3928, 0.0546], ["C", "2i", 0.3368, 0.8695, 0.0625], ["C", "2i", 0.3507, 0.0264, 0.3063], ["C", "2i", 0.3676, 0.2228, 0.8133], ["C", "2i", 0.3877, 0.3646, 0.746], ["C", "2i", 0.4117, 0.9108, 0.419], ["C", "2i", 0.4274, 0.8286, 0.7449], ["C", "2i", 0.4278, 0.1421, 0.229], ["O", "2i", 0.2683, 0.8028, 0.0374], ["F", "2i", 0.0754, 0.6637, 0.2602], ["F", "2i", 0.1601, 0.0942, 0.87], ["F", "2i", 0.3012, 0.6202, 0.6143], ["F", "2i", 0.4585, 0.6184, 0.2584]]}}, "measured": ["Measured at 103 K: a = 8.445 Å, b = 9.469 Å, c = 11.756 Å, α = 71.96°, β = 76.30° and γ = 65.01° (Mak et al., Organometallics, 2013; COD 4080077). The relaxed volume is 3.7% smaller. In the measured cell, the relaxed fractional coordinates put every atom but H within 0.15 Å of its measured place, and every H within 0.28 Å. A measured place of H is often rough, above all where it was found with X-rays, which hardly see H and put it too near the atom that it is bonded to."], "notes_on_the_results": {"notes": ["DFT reaches this structure both by itself and after a learned potential has taken the relaxation's first steps. No distortion of lower symmetry was looked for, except any that an order of spins or orbitals brings, so the crystal may be unstable against one.", "The strongest bonds, judged by their lengths, form separate Ir₂C₃₆O₂N₂H₃₀F₈ groups, and the shortest contact between those is H–H at 2.20 Å. Between atoms other than H it is O–F at 2.95 Å.", "No moments survive from a start with parallel spins.", "The band gap is direct, at the zone-boundary point k = (0, 0.5, 0). The valence bands are as high at the zone-boundary point k = (0, 0.5, 0.5), to within 0.01 eV. The conduction bands are as low at the zone-boundary point k = (0.5, 0, 0), to within 0.01 eV. Here k is in the reciprocal axes of the conventional cell."]}, "run_times": {"relaxation_and_ground_state": ["The learned potential PET-MAD, first guess at the structure, which DFT may not use (80 atoms): 47 s on 4 vCPUs (AMD EPYC).", "r²SCAN+rVV10 single point, 3 runs (80 atoms, 12 k-points): from 5 s to 17 s (spin-polarised) on 16 vCPUs, summing to 38 s.", "r²SCAN+rVV10 relaxation, 4 runs (80 atoms): from 11 s (12 k-points, 2 steps) to 67 s (12 k-points, 15 steps) on 16 vCPUs (Intel Xeon), summing to 2.5 min.", "r²SCAN+rVV10 single point with band energies, 2 runs (80 atoms, 12 k-points): 13 s (bands at 38 k-points) and 19 s (bands at 65 k-points) on 16 vCPUs (AMD EPYC).", "r²SCAN+rVV10+SOC single point with band energies (80 atoms, 12 k-points, bands at 12 k-points): 42 s on 16 vCPUs (Intel Xeon).", "Together these used 73 vCPU-minutes."]}}